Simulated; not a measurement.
{"formula": "YbNiGa2", "space_group": "Cmcm", "property": "relaxed structure and formation energy", "method": {"name": "r²SCAN", "program": "our DFT code", "known_error": "On alloys and other crystals with few anions or none in our tests, it missed measured formation enthalpies by 0.05 eV per atom and volumes by 1.5% on average."}, "notes": ["One compound that might be among its lowest competing phases, Yb₂Ni₅Ga₅ (structure by analogy, space group Pm, with 36 atoms in its primitive cell), went uncalculated, so the energy above the hull may be too low.", "A learned potential took the relaxation's first steps, and DFT finished it. No distortion of lower symmetry was looked for, except any that an order of spins or orbitals brings, so the crystal may be unstable against one.", "The hull is built from a list of measured and predicted phases of these elements, in the same method. Most of those were relaxed by a learned potential and then loosely by DFT, which in a few left the potential's cell as it was.", "In our tests the cohesive energies of 22 transition metals missed by 0.4 eV per atom on average, and a compound carries its elements' errors in proportion.", "The states at the Fermi level are averaged over about 0.1 eV.", "The formation energy is relative to fcc Yb, ferromagnetic fcc Ni and α-Ga.", "r²SCAN binds trivalent Yb too weakly, by about 0.6 eV for each Yb atom beyond its usual error, and divalent YbCl₂ by 0.4, in our tests against measurement. It also puts Yb's filled 4f levels too high, which narrows the gap of a compound of divalent Yb or closes it."], "caution": "Some of these results are doubtful; see the notes after them.", "values": {"formation_energy_eV_per_atom": -0.601, "energy_above_hull_meV_per_atom": 0, "cohesive_energy_eV_per_atom": 3.69, "band_gap_eV": 0.0, "states_at_fermi_level_per_eV_per_atom": 0.9, "unenhanced_sommerfeld_coefficient_mJ_per_K2_per_mol_of_atoms": 2.13, "density_g_per_cm3": 8.99, "volume_Å3_per_atom": 17.13, "magnetic_order": "none", "formation_energy_with_spin_orbit_eV_per_atom": -0.617, "band_gap_with_spin_orbit_eV": 0.0, "states_at_fermi_level_with_spin_orbit_per_eV_per_atom": null, "dimensions_of_bonding": 3, "is_polar": false, "nearest_neighbours_Å": {"Ni–Ga": 2.45, "Yb–Ni": 2.8}, "neighbours": {"Yb": "3 Ni (1 at 2.80 and 2 at 3.01 Å), 10 Ga (4 at 3.03, 2 at 3.16 and 4 at 3.24 Å) and 2 Yb at 3.61 Å", "Ni": "6 Ga (2 at 2.45 and 4 at 2.48 Å) and 3 Yb (1 at 2.80 and 2 at 3.01 Å)", "Ga": "3 Ni (1 at 2.45 and 2 at 2.48 Å), 4 Ga (1 at 2.64, 2 at 2.87 and 1 at 3.22 Å) and 5 Yb (2 at 3.03, 1 at 3.16 and 2 at 3.24 Å)"}, "shortest_distances_of_other_pairs_Å": {"Ni–Ni": 4.0}, "lowest_mixture_of_other_formulas": [{"formula": "YbGa2", "space_group": "P6_3/mmc", "share_of_atoms": 0.5, "formation_energy_eV_per_atom": -0.668, "structure_is_from": "the Materials Project"}, {"formula": "YbNi3Ga2", "space_group": "P6/mmm", "share_of_atoms": 0.5, "formation_energy_eV_per_atom": -0.511, "structure_is_from": "the Materials Project"}], "energy_above_that_mixture_meV_per_atom": -12}, "structure": {"cell": {"a": 4.004, "b": 10.097, "c": 6.781}, "sites": [["Yb", "4c", 0, 0.0611, 0.25], ["Ni", "4c", 0, 0.7842, 0.25], ["Ga", "8f", 0, 0.3451, 0.0552]], "relaxed_in": "r²SCAN", "before_relaxation": {"source": "a calculated one from the Materials Project", "space_group": "Cmcm", "cell": {"a": 4.094, "b": 9.551, "c": 6.955}, "sites": [["Yb", "4c", 0, 0.067, 0.25], ["Ni", "4c", 0, 0.788, 0.25], ["Ga", "8f", 0, 0.3527, 0.0541]]}}, "notes_on_the_results": {"notes": ["The values with spin–orbit coupling rest on a further run, with no atom moved. All the others leave it out. In our tests on six compounds, our DFT code and VASP differed by 0.01 eV per atom on average in the coupling's effect on the formation energy. The states vary steeply with energy near the Fermi level, so their average can be far from the density at that level itself.", "Learned potentials relaxed some other structures of this formula and put them higher, and DFT didn't calculate them, so one may still be lower. The nearest is in space group Cmmm, and is estimated to lie about 15 meV per atom higher.", "The relaxed crystal is itself among the listed phases, one from the Materials Project, and the Materials Project or the COD lists a sample in its space group.", "No lower state came from starting with parallel or opposed spins. The first, coarse run had moments, which died in the relaxation."]}, "run_times": {"relaxation_and_ground_state": ["Our DFT code, r²SCAN single point, 8 runs (8 atoms): from 18 s (240 k-points, light settings) to 4.5 min (240 k-points, spin-polarised, light settings) on 4 vCPUs (AMD EPYC), summing to 13 min.", "Our DFT code, r²SCAN single point, 4 runs (16 atoms, spin-polarised, light settings): from 79 s (120 k-points) to 8.1 min (144 k-points) on 16 vCPUs (AMD EPYC), summing to 13 min.", "Our DFT code, r²SCAN relaxation, 3 runs (8 atoms): from 48 s (640 k-points, 4 steps) to 8.8 min (288 k-points, spin-polarised, 7 steps) on 16 vCPUs (AMD EPYC), summing to 15 min.", "Our DFT code, r²SCAN single point with band energies (8 atoms, 320 k-points, bands at 286 k-points): 19 s on 16 vCPUs (AMD EPYC).", "Our DFT code, r²SCAN single point with density of states (8 atoms, 144 k-points, 1,152-point k-mesh for the density of states): 33 s on 4 vCPUs (AMD EPYC).", "Our DFT code, r²SCAN+SOC single point with density of states (8 atoms, 144 k-points, 1,152-point k-mesh for the density of states): 2.0 min on 16 vCPUs (AMD EPYC).", "Together these used 9.2 vCPU-hours."]}}